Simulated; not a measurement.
{"material": "Zn(0001) on CaF₂(110) (fluorite structure)", "family": "metal films on oxides and halides", "design": {"metal": "Zn(0001)", "substrate": "CaF2(110)"}, "interface": "Zn(0001) on CaF₂(110) (fluorite structure)", "metal_structure": "hcp", "model": "A clean film on a clean face, at 0 K. It is strained to a common cell with at least six of its atoms to a layer, and never to a smaller one or a multiple of that, even where the two lattices match, so it usually meets the face at many different sites. The work of adhesion is the work to part them, or twice the metal's surface energy if that is less. The contact angle follows from it by the Young–Dupré equation.", "method": "r²SCAN+rVV10 with PAW at 450 eV, in the DFT code. The learned potential PET-MAD searched for the face's reconstruction and the film's placing, and DFT relaxed the lowest that it found, with the ceramic's lower half held and the film's outer layers rigid. There is no dipole correction. Each material's crystal and surface energy, and an insulator's band edges, were calculated once beforehand, and aren't among this design's timed runs.", "check_against_measurements": {"summary": "The work of adhesion was compared with published wetting, mostly read at second hand (Harding 1970, Ogino 1973, Li 1992, Gladkikh 2015, and others). Nearly all is of liquid drops, whose works were divided by 0.78, the median ratio of the liquids' measured tensions to the calculated surface energies. On 46 pairs, changes were 0.73 J/m² off, against 0.84 for predicting none, but changes of substrate alone were no better than predicting none, and Fe, Co and Ni on silica came out about 1 J/m² too low. So the least change is supported only for a change of metal. A single contact angle, fitted to all pairs, does better, at 0.60. Pairs that reacted in the laboratory were left out, though some are allowed here, such as Ti on MgO. The angle was not scored, and the height and the barrier are unchecked. Three pairs that were found later, on Y₂O₃ and BaTiO₃, were missed by 0.4 to 0.6 J/m², and leave those figures nearly as they are. Only 16 of the listed crystals were compared, so the rest are unchecked, as are films of Sb, Bi and compounds.", "properties": {"work of adhesion": {"bar": "missed, with an error in a change of 0.73 J/m² where at most 0.45 was allowed, and 73% of signs right where 80% were needed", "least_change_taken_as_resolved": "0.8 J/m²"}}, "failed": {"a work of adhesion's change between two substrates": "an error in a change of 0.68 J/m², against a bar of 0.45 and 0.60 for predicting no change"}}, "work_of_adhesion_J_per_m2": 0.46, "work_to_part_J_per_m2": 0.46, "work_to_part_before_sides_relax_J_per_m2": 0.62, "work_to_part_by_PET_MAD_J_per_m2": 0.44, "given_back_as_sides_relax_J_per_m2": {"film": 0.11, "ceramic": 0.04}, "contact_angle_degrees": 101, "metal_surface_energy_J_per_m2": 0.58, "ceramic_surface_energy_mean_of_both_faces_J_per_m2": 0.86, "first_layer_above_highest_ceramic_atom_angstrom": 2.66, "first_layer_to_nearest_ceramic_atom": {"Zn–F": {"least_angstrom": 2.24, "mean_angstrom": 3.09, "film_atoms": 11, "film_atoms_near_the_least": 3, "near_means_within_angstrom": 0.35}, "Zn–Ca": {"least_angstrom": 3.18, "mean_angstrom": 3.49, "film_atoms": 11, "film_atoms_near_the_least": 8, "near_means_within_angstrom": 0.35}}, "in_the_top_angstrom_of_a_cell_of_the_bare_face": "2 F and 1 Ca", "area_angstrom2": 62.2, "film_principal_strains": [0.0083, -0.0544], "angle_as_laid_between_film_shortest_in_plane_bond_and_face_shortest_repeat_degrees": 22.0, "k_mesh": [4, 3, 1], "electron_barrier_with_HSE06_edges_eV": 4.02, "ceramic_HSE06_gap_on_its_mesh_eV": 9.53, "barrier_range_over_the_middle_atoms_eV": 0.23, "barrier_definition": "The bulk's HSE06 conduction edge, lined up on the electrostatic potential at the slab's middle atoms, less the slab's r²SCAN+rVV10 Fermi level. The range is the span of those atoms' line-ups. That span is between single sites of a thin, relaxed slab, and isn't the mean's error. In 173 test designs the innermost atoms alone moved the mean by at most about 0.25 eV.", "bulk_HSE06_and_r2SCAN_edges_seconds_on_16_CPUs": 4, "structure_relaxed_by_PET_MAD": {"cell_angstrom": [[3.83, 5.416, 0.0], [-7.66, 5.416, 0.0], [0.0, 0.0, 28.979]], "elements": ["F", "F", "F", "F", "F", "F", "Ca", "Ca", "Ca", "F", "F", "F", "F", "F", "F", "Ca", "Ca", "Ca", "F", "F", "F", "F", "F", "F", "Ca", "Ca", "Ca", "F", "F", "F", "F", "F", "F", "Ca", "Ca", "Ca", "F", "F", "F", "F", "F", "F", "Ca", "Ca", "Ca", "Zn", "Zn", "Zn", "Zn", "Zn", "Zn", "Zn", "Zn", "Zn", "Zn", "Zn", "Zn", "Zn", "Zn", "Zn", "Zn", "Zn", "Zn", "Zn", "Zn", "Zn", "Zn", "Zn", "Zn", "Zn", "Zn", "Zn", "Zn", "Zn", "Zn", "Zn", "Zn", "Zn", "Zn", "Zn", "Zn", "Zn", "Zn", "Zn", "Zn", "Zn", "Zn", "Zn", "Zn"], "positions_angstrom": [[-5.745, 4.127, 5.501], [1.915, 4.127, 5.501], [-1.915, 4.127, 5.501], [-1.915, 6.711, 5.5], [-5.745, 6.711, 5.5], [1.915, 6.711, 5.5], [-3.83, 5.419, 5.657], [-0.0, 0.002, 5.657], [-0.0, 5.419, 5.657], [-3.83, 6.778, 7.443], [-0.0, 1.362, 7.443], [-0.0, 6.778, 7.443], [-3.83, 9.474, 7.443], [-0.0, 4.058, 7.443], [-3.83, 4.058, 7.443], [-1.915, 8.126, 7.361], [1.915, 2.71, 7.361], [-1.915, 2.71, 7.361], [-5.745, 4.062, 9.341], [1.915, 4.062, 9.341], [-1.915, 4.062, 9.341], [-1.915, 6.77, 9.341], [-5.745, 6.77, 9.341], [-1.915, 1.354, 9.341], [-3.83, 5.416, 9.342], [0.0, 0.0, 9.342], [-0.0, 5.416, 9.342], [-3.869, 6.796, 11.268], [0.044, 1.362, 11.299], [-0.001, 6.774, 11.262], [-3.873, 9.495, 11.299], [-0.026, 4.065, 11.338], [-3.78, 4.062, 11.278], [-1.917, 8.138, 11.277], [1.91, 2.728, 11.269], [-1.916, 2.678, 11.264], [-5.733, 4.137, 13.158], [1.901, 4.101, 13.351], [-1.984, 4.041, 13.416], [-1.918, 6.716, 13.168], [-5.708, 6.785, 13.358], [1.913, 6.715, 13.173], [-3.831, 5.439, 13.061], [0.017, 0.011, 13.122], [-0.018, 5.459, 13.112], [-3.354, 8.397, 15.984], [-3.619, 10.869, 16.369], [-6.014, 11.925, 15.984], [-8.438, 12.9, 15.907], [-1.61, 12.356, 15.575], [-3.93, 13.378, 16.208], [-6.277, 14.38, 15.452], [-1.162, 9.935, 16.075], [-1.879, 14.842, 15.594], [-4.266, 15.85, 16.372], [-6.72, 16.784, 16.288], [-1.838, 8.462, 18.243], [-2.186, 10.915, 18.758], [-4.635, 11.938, 18.576], [-7.076, 12.905, 18.655], [-0.118, 12.417, 18.578], [-2.517, 13.392, 18.651], [-4.998, 14.388, 18.563], [-7.434, 15.351, 18.622], [-4.29, 9.452, 18.629], [-6.698, 10.439, 18.691], [-5.34, 16.86, 18.748], [-3.363, 8.343, 21.109], [-3.711, 10.805, 21.109], [-6.148, 11.79, 21.109], [-8.585, 12.775, 21.109], [-1.622, 12.282, 21.109], [-4.059, 13.267, 21.109], [-6.496, 14.252, 21.109], [-1.274, 9.82, 21.109], [-1.97, 14.744, 21.109], [-4.407, 15.729, 21.109], [-6.844, 16.714, 21.109], [-1.854, 8.508, 23.479], [-2.202, 10.969, 23.479], [-4.639, 11.954, 23.479], [-7.076, 12.939, 23.479], [-0.113, 12.446, 23.479], [-2.55, 13.431, 23.479], [-4.987, 14.416, 23.479], [-7.425, 15.401, 23.479], [-4.291, 9.492, 23.479], [-6.728, 10.477, 23.479], [-5.336, 16.878, 23.479]]}, "structure_relaxed_by_DFT": {"cell_angstrom": [[3.83, 5.416, 0.0], [-7.66, 5.416, 0.0], [0.0, 0.0, 28.979]], "elements": ["F", "F", "F", "F", "F", "F", "Ca", "Ca", "Ca", "F", "F", "F", "F", "F", "F", "Ca", "Ca", "Ca", "F", "F", "F", "F", "F", "F", "Ca", "Ca", "Ca", "F", "F", "F", "F", "F", "F", "Ca", "Ca", "Ca", "F", "F", "F", "F", "F", "F", "Ca", "Ca", "Ca", "Zn", "Zn", "Zn", "Zn", "Zn", "Zn", "Zn", "Zn", "Zn", "Zn", "Zn", "Zn", "Zn", "Zn", "Zn", "Zn", "Zn", "Zn", "Zn", "Zn", "Zn", "Zn", "Zn", "Zn", "Zn", "Zn", "Zn", "Zn", "Zn", "Zn", "Zn", "Zn", "Zn", "Zn", "Zn", "Zn", "Zn", "Zn", "Zn", "Zn", "Zn", "Zn", "Zn", "Zn"], "positions_angstrom": [[-5.745, 4.127, 5.501], [1.915, 4.127, 5.501], [-1.915, 4.127, 5.501], [-1.915, 6.711, 5.5], [-5.745, 6.711, 5.5], [1.915, 6.711, 5.5], [-3.83, 5.419, 5.657], [-0.0, 0.002, 5.657], [-0.0, 5.419, 5.657], [-3.83, 6.778, 7.443], [-0.0, 1.362, 7.443], [-0.0, 6.778, 7.443], [-3.83, 9.474, 7.443], [-0.0, 4.058, 7.443], [-3.83, 4.058, 7.443], [-1.915, 8.126, 7.361], [1.915, 2.71, 7.361], [-1.915, 2.71, 7.361], [-5.745, 4.062, 9.341], [1.915, 4.062, 9.341], [-1.915, 4.062, 9.341], [-1.915, 6.77, 9.341], [-5.745, 6.77, 9.341], [-1.915, 1.354, 9.341], [-3.83, 5.416, 9.342], [0.0, 0.0, 9.342], [0.0, 5.416, 9.342], [-3.862, 6.794, 11.225], [0.03, 1.368, 11.249], [-0.006, 6.778, 11.227], [-3.876, 9.492, 11.263], [-0.017, 4.065, 11.303], [-3.798, 4.06, 11.233], [-1.922, 8.129, 11.284], [1.91, 2.716, 11.302], [-1.922, 2.687, 11.289], [-5.744, 4.138, 13.088], [1.909, 4.088, 13.312], [-2.003, 4.016, 13.311], [-1.927, 6.669, 13.077], [-5.722, 6.759, 13.233], [1.906, 6.668, 13.088], [-3.85, 5.429, 13.031], [0.026, 0.02, 13.08], [-0.03, 5.444, 13.082], [-3.305, 8.366, 16.038], [-3.641, 10.833, 16.258], [-6.047, 11.858, 16.041], [-8.481, 12.831, 16.0], [-1.568, 12.312, 15.739], [-3.952, 13.321, 16.068], [-6.329, 14.308, 15.482], [-1.186, 9.847, 16.056], [-1.883, 14.793, 15.544], [-4.294, 15.773, 16.246], [-6.754, 16.727, 16.178], [-1.775, 8.517, 18.484], [-2.126, 10.985, 18.527], [-4.573, 11.968, 18.504], [-7.002, 12.944, 18.484], [-0.055, 12.457, 18.471], [-2.469, 13.438, 18.473], [-4.922, 14.416, 18.493], [-7.354, 15.398, 18.521], [-4.231, 9.489, 18.508], [-6.644, 10.474, 18.529], [-5.268, 16.882, 18.517], [-3.302, 8.368, 20.869], [-3.65, 10.83, 20.869], [-6.088, 11.815, 20.869], [-8.525, 12.8, 20.869], [-1.562, 12.307, 20.869], [-3.999, 13.292, 20.869], [-6.436, 14.277, 20.869], [-1.213, 9.845, 20.869], [-1.91, 14.769, 20.869], [-4.347, 15.754, 20.869], [-6.784, 16.738, 20.869], [-1.794, 8.532, 23.24], [-2.142, 10.994, 23.24], [-4.579, 11.979, 23.24], [-7.016, 12.964, 23.24], [-0.053, 12.471, 23.24], [-2.49, 13.456, 23.24], [-4.927, 14.441, 23.24], [-7.364, 15.426, 23.24], [-4.231, 9.517, 23.24], [-6.668, 10.502, 23.24], [-5.275, 16.903, 23.24]]}, "run_times": ["search of a film's placings with PET-MAD (89 atoms): 67 s on 16 vCPUs (AMD EPYC).", "r²SCAN+rVV10 relaxation of a slab, 5 runs (44 to 89 atoms): 50 to 293 s each on 16 vCPUs (AMD EPYC, Intel Xeon).", "r²SCAN+rVV10 levels of a slab (89 atoms): 50 s on 16 vCPUs (Intel Xeon)."]}